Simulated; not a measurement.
{"series": "Responses to fields and strains: ZrO2 with 2 Y on cation sites and 2 X on anion sites, in a cell of 32 formula units, stress-free", "what_changes": "the element X", "about": "These values are gathered from the members' own records, and the series may have further members that aren't given here. A pair of members is compared in the methods that have both. The methods disagree on it if two put it in opposite orders, each by more than any stated margin, and it's otherwise too close to tell if one is within that margin. Signs are counted likewise. A percentage is null where the mean size is within the margin. Agreement between methods doesn't show that they're right.", "quantities": [{"quantity": "the polar phase's mean static permittivity", "methods_and_checks": ["DFT, for one domain at 0 K, from structures that the learned potential PET-MAD proposed. Each functional has its own relaxations. Against measurements, the static permittivity of stress-free cells in r²SCAN+rVV10 had errors of −31 to +145% (8 values) in HfO2 and its alloys and −11 to +27% (6 values) in ZrO2 and its alloys."], "members": [{"member": "F", "r²SCAN+rVV10": 24.4, "r²SCAN": 25.2, "PBEsol": 25.7, "LDA": 23.9, "HSE06": 24.2}, {"member": "Cl", "r²SCAN+rVV10": 25.9, "r²SCAN": 27.0, "PBEsol": 27.2, "LDA": 25.1, "HSE06": 26.0}, {"member": "H", "r²SCAN+rVV10": 24.7, "r²SCAN": 25.5, "PBEsol": 25.9, "LDA": 24.3, "HSE06": 24.5}], "agreement": {"margin": 0.3, "all methods": {"on_each_member's_sign": {"agree": 3, "disagree": 0}, "on_each_pair's_order": {"agree": 2, "disagree": 0, "too_close_to_tell": 1}}, "r²SCAN against r²SCAN+rVV10": {"on_each_member's_sign": {"agree": 3, "disagree": 0}, "on_each_pair's_order": {"agree": 2, "disagree": 0, "too_close_to_tell": 1}, "mean_difference": 0.9, "mean_absolute_difference_as_percent_of_the_mean_size": 3.6, "mean_absolute_difference_in_changes_between_members_as_percent_of_their_mean_size": 20.0}, "PBEsol against r²SCAN+rVV10": {"on_each_member's_sign": {"agree": 3, "disagree": 0}, "on_each_pair's_order": {"agree": 2, "disagree": 0, "too_close_to_tell": 1}, "mean_difference": 1.27, "mean_absolute_difference_as_percent_of_the_mean_size": 5.1, "mean_absolute_difference_in_changes_between_members_as_percent_of_their_mean_size": 6.7}, "LDA against r²SCAN+rVV10": {"on_each_member's_sign": {"agree": 3, "disagree": 0}, "on_each_pair's_order": {"agree": 2, "disagree": 0, "too_close_to_tell": 1}, "mean_difference": -0.567, "mean_absolute_difference_as_percent_of_the_mean_size": 2.3, "mean_absolute_difference_in_changes_between_members_as_percent_of_their_mean_size": 26.7}, "HSE06 against r²SCAN+rVV10": {"on_each_member's_sign": {"agree": 3, "disagree": 0}, "on_each_pair's_order": {"agree": 2, "disagree": 0, "too_close_to_tell": 1}, "mean_difference": -0.1, "mean_absolute_difference_as_percent_of_the_mean_size": 0.7, "mean_absolute_difference_in_changes_between_members_as_percent_of_their_mean_size": 20.0}}}, {"quantity": "the polar phase's e33, in C/m²", "methods_and_checks": ["DFT, for one domain at 0 K, from structures that the learned potential PET-MAD proposed. Each functional has its own relaxations. Signs are for an axis along the polarisation, as counted from the fluorite structure. This quantity wasn't checked against measurements in HfO2 or ZrO2."], "members": [{"member": "F", "r²SCAN+rVV10": -1.56, "r²SCAN": -1.38, "PBEsol": -1.45, "LDA": -1.66, "HSE06": -1.31}, {"member": "Cl", "r²SCAN+rVV10": -1.96, "r²SCAN": -1.86, "PBEsol": -1.87, "LDA": -2.06, "HSE06": -1.86}, {"member": "H", "r²SCAN+rVV10": -1.55, "r²SCAN": -1.36, "PBEsol": -1.45, "LDA": -1.68, "HSE06": -1.26}], "agreement": {"margin": 0.015, "all methods": {"on_each_member's_sign": {"agree": 3, "disagree": 0}, "on_each_pair's_order": {"agree": 2, "disagree": 1}}, "r²SCAN against r²SCAN+rVV10": {"on_each_member's_sign": {"agree": 3, "disagree": 0}, "on_each_pair's_order": {"agree": 2, "disagree": 0, "too_close_to_tell": 1}, "mean_difference": 0.157, "mean_absolute_difference_as_percent_of_the_mean_size": 9.3, "mean_absolute_difference_in_changes_between_members_as_percent_of_their_mean_size": 22.0}, "PBEsol against r²SCAN+rVV10": {"on_each_member's_sign": {"agree": 3, "disagree": 0}, "on_each_pair's_order": {"agree": 2, "disagree": 0, "too_close_to_tell": 1}, "mean_difference": 0.1, "mean_absolute_difference_as_percent_of_the_mean_size": 5.9, "mean_absolute_difference_in_changes_between_members_as_percent_of_their_mean_size": 4.9}, "LDA against r²SCAN+rVV10": {"on_each_member's_sign": {"agree": 3, "disagree": 0}, "on_each_pair's_order": {"agree": 2, "disagree": 0, "too_close_to_tell": 1}, "mean_difference": -0.11, "mean_absolute_difference_as_percent_of_the_mean_size": 6.5, "mean_absolute_difference_in_changes_between_members_as_percent_of_their_mean_size": 7.3}, "HSE06 against r²SCAN+rVV10": {"on_each_member's_sign": {"agree": 3, "disagree": 0}, "on_each_pair's_order": {"agree": 2, "disagree": 0, "too_close_to_tell": 1}, "mean_difference": 0.213, "mean_absolute_difference_as_percent_of_the_mean_size": 12.6, "mean_absolute_difference_in_changes_between_members_as_percent_of_their_mean_size": 46.3}}}, {"quantity": "the polar phase's d33 with its plane clamped, in pm/V", "methods_and_checks": ["DFT, for one domain at 0 K, from structures that the learned potential PET-MAD proposed. Each functional has its own relaxations. Signs are for an axis along the polarisation, as counted from the fluorite structure. This quantity wasn't checked against measurements in HfO2 or ZrO2."], "members": [{"member": "F", "r²SCAN+rVV10": -4.28, "r²SCAN": -3.75, "PBEsol": -4.08, "LDA": -4.53, "HSE06": -3.4}, {"member": "Cl", "r²SCAN+rVV10": -5.86, "r²SCAN": -5.49, "PBEsol": -5.77, "LDA": -6.22, "HSE06": -5.29}, {"member": "H", "r²SCAN+rVV10": -4.26, "r²SCAN": -3.67, "PBEsol": -4.11, "LDA": -4.6, "HSE06": -3.29}], "agreement": {"margin": 0.05, "all methods": {"on_each_member's_sign": {"agree": 3, "disagree": 0}, "on_each_pair's_order": {"agree": 2, "disagree": 1}}, "r²SCAN against r²SCAN+rVV10": {"on_each_member's_sign": {"agree": 3, "disagree": 0}, "on_each_pair's_order": {"agree": 2, "disagree": 0, "too_close_to_tell": 1}, "mean_difference": 0.497, "mean_absolute_difference_as_percent_of_the_mean_size": 10.3, "mean_absolute_difference_in_changes_between_members_as_percent_of_their_mean_size": 13.7}, "PBEsol against r²SCAN+rVV10": {"on_each_member's_sign": {"agree": 3, "disagree": 0}, "on_each_pair's_order": {"agree": 2, "disagree": 0, "too_close_to_tell": 1}, "mean_difference": 0.147, "mean_absolute_difference_as_percent_of_the_mean_size": 3.1, "mean_absolute_difference_in_changes_between_members_as_percent_of_their_mean_size": 6.9}, "LDA against r²SCAN+rVV10": {"on_each_member's_sign": {"agree": 3, "disagree": 0}, "on_each_pair's_order": {"agree": 2, "disagree": 0, "too_close_to_tell": 1}, "mean_difference": -0.317, "mean_absolute_difference_as_percent_of_the_mean_size": 6.6, "mean_absolute_difference_in_changes_between_members_as_percent_of_their_mean_size": 6.9}, "HSE06 against r²SCAN+rVV10": {"on_each_member's_sign": {"agree": 3, "disagree": 0}, "on_each_pair's_order": {"agree": 2, "disagree": 0, "too_close_to_tell": 1}, "mean_difference": 0.807, "mean_absolute_difference_as_percent_of_the_mean_size": 16.8, "mean_absolute_difference_in_changes_between_members_as_percent_of_their_mean_size": 25.0}}}, {"quantity": "the tetragonal phase's mean static permittivity", "methods_and_checks": ["DFT, for one domain at 0 K, from structures that the learned potential PET-MAD proposed. Each functional has its own relaxations. Against measurements, the static permittivity of stress-free cells in r²SCAN+rVV10 had errors of −31 to +145% (8 values) in HfO2 and its alloys and −11 to +27% (6 values) in ZrO2 and its alloys."], "members": [{"member": "F", "r²SCAN+rVV10": 48.1, "r²SCAN": 57.4, "PBEsol": 51.6, "LDA": 39.4, "HSE06": 55.4}, {"member": "Cl", "note": "In r²SCAN+rVV10, r²SCAN, PBEsol and HSE06 the tetragonal cell has distorted with the cell's own period, and only 33 to 73% of the Hf and Zr that could have eight bonds keep them. That can halve its permittivity. The tetragonal phase's ions don't respond linearly to fields of ±1 MV/cm in r²SCAN+rVV10, so its linear values may hold only for much smaller ones.", "r²SCAN+rVV10": 61.6, "r²SCAN": 43.5, "PBEsol": 59.9, "LDA": 48.9, "HSE06": 39.6}, {"member": "H", "r²SCAN+rVV10": 44.1, "r²SCAN": 51.9, "PBEsol": 46.5, "LDA": 36.9, "HSE06": 48.5}], "agreement": {"margin": 0.4, "all methods": {"on_each_member's_sign": {"agree": 3, "disagree": 0}, "on_each_pair's_order": {"agree": 1, "disagree": 2}}, "r²SCAN against r²SCAN+rVV10": {"on_each_member's_sign": {"agree": 3, "disagree": 0}, "on_each_pair's_order": {"agree": 1, "disagree": 2}, "mean_difference": -0.333, "mean_absolute_difference_as_percent_of_the_mean_size": 22.9, "mean_absolute_difference_in_changes_between_members_as_percent_of_their_mean_size": 156.6}, "PBEsol against r²SCAN+rVV10": {"on_each_member's_sign": {"agree": 3, "disagree": 0}, "on_each_pair's_order": {"agree": 3, "disagree": 0}, "mean_difference": 1.4, "mean_absolute_difference_as_percent_of_the_mean_size": 4.9, "mean_absolute_difference_in_changes_between_members_as_percent_of_their_mean_size": 29.7}, "LDA against r²SCAN+rVV10": {"on_each_member's_sign": {"agree": 3, "disagree": 0}, "on_each_pair's_order": {"agree": 3, "disagree": 0}, "mean_difference": -9.53, "mean_absolute_difference_as_percent_of_the_mean_size": 18.6, "mean_absolute_difference_in_changes_between_members_as_percent_of_their_mean_size": 31.4}, "HSE06 against r²SCAN+rVV10": {"on_each_member's_sign": {"agree": 3, "disagree": 0}, "on_each_pair's_order": {"agree": 1, "disagree": 2}, "mean_difference": -3.43, "mean_absolute_difference_as_percent_of_the_mean_size": 21.9, "mean_absolute_difference_in_changes_between_members_as_percent_of_their_mean_size": 167.4}}}, {"quantity": "the monoclinic phase's mean static permittivity", "methods_and_checks": ["DFT, for one domain at 0 K, from structures that the learned potential PET-MAD proposed. Each functional has its own relaxations. Against measurements, the static permittivity of stress-free cells in r²SCAN+rVV10 had errors of −31 to +145% (8 values) in HfO2 and its alloys and −11 to +27% (6 values) in ZrO2 and its alloys."], "members": [{"member": "F", "r²SCAN+rVV10": 19.3, "r²SCAN": 19.7, "PBEsol": 20.1, "LDA": 19.0, "HSE06": 18.9}, {"member": "Cl", "r²SCAN+rVV10": 20.2, "r²SCAN": 20.7, "PBEsol": 21.1, "LDA": 19.8, "HSE06": 19.9}, {"member": "H", "r²SCAN+rVV10": 19.1, "r²SCAN": 19.5, "PBEsol": 19.9, "LDA": 18.8, "HSE06": 18.8}], "agreement": {"margin": 0.2, "all methods": {"on_each_member's_sign": {"agree": 3, "disagree": 0}, "on_each_pair's_order": {"agree": 2, "disagree": 0, "too_close_to_tell": 1}}, "r²SCAN against r²SCAN+rVV10": {"on_each_member's_sign": {"agree": 3, "disagree": 0}, "on_each_pair's_order": {"agree": 2, "disagree": 0, "too_close_to_tell": 1}, "mean_difference": 0.433, "mean_absolute_difference_as_percent_of_the_mean_size": 2.2, "mean_absolute_difference_in_changes_between_members_as_percent_of_their_mean_size": 9.1}, "PBEsol against r²SCAN+rVV10": {"on_each_member's_sign": {"agree": 3, "disagree": 0}, "on_each_pair's_order": {"agree": 2, "disagree": 0, "too_close_to_tell": 1}, "mean_difference": 0.833, "mean_absolute_difference_as_percent_of_the_mean_size": 4.3, "mean_absolute_difference_in_changes_between_members_as_percent_of_their_mean_size": 9.1}, "LDA against r²SCAN+rVV10": {"on_each_member's_sign": {"agree": 3, "disagree": 0}, "on_each_pair's_order": {"agree": 2, "disagree": 0, "too_close_to_tell": 1}, "mean_difference": -0.333, "mean_absolute_difference_as_percent_of_the_mean_size": 1.7, "mean_absolute_difference_in_changes_between_members_as_percent_of_their_mean_size": 9.1}, "HSE06 against r²SCAN+rVV10": {"on_each_member's_sign": {"agree": 3, "disagree": 0}, "on_each_pair's_order": {"agree": 2, "disagree": 0, "too_close_to_tell": 1}, "mean_difference": -0.333, "mean_absolute_difference_as_percent_of_the_mean_size": 1.7, "mean_absolute_difference_in_changes_between_members_as_percent_of_their_mean_size": 9.1}}}]}